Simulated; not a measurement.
{"formula": "La2ZnTi2O8", "space_group": "P-4m2", "property": "piezoelectric response", "method": {"name": "r²SCAN, from the Berry phases and stresses of strained cells, the Born charges and the vibrations at Γ, at 0 K", "program": "dft", "known_error": "In our tests of r²SCAN on three crystals like wurtzite, d₃₃ was 2 to 20% from the measured one, and a soft crystal's coefficients, or those whose electrons' and atoms' parts largely cancel, can be much further off."}, "notes": ["The coefficients are the independent ones of one domain, in Voigt's notation, with x along a and y in the plane of a and b. e is for a held strain, and d for a free crystal. Both change sign in the inverted crystal.", "The remaining notes are on the crystal's structure and ground state.", "The gap in r²SCAN is typically 20 to 30% too narrow, by our tests."], "values": {"largest_longitudinal_e_C_per_m2": 0.2, "largest_longitudinal_d_pC_per_N": 1.6, "largest_shear_d_pC_per_N": 3.5, "size_of_hydrostatic_d_pC_per_N": 0.0, "largest_longitudinal_g_mV_m_per_N": 7.8, "largest_thickness_coupling_k2_percent": 0.1, "largest_shear_thickness_coupling_k2_percent": 0.3, "largest_clamped_film_e31f_C_per_m2": 0.23, "largest_harvesting_figure_GPa": 0.24, "e_C_per_m2": {"e15": 0.2, "e31": 0.13}, "d_pC_per_N": {"d15": 3.5, "d31": 0.7}, "elastic_constants_GPa": {"C11": 271, "C12": 97.0, "C13": 126, "C33": 159, "C44": 57.4, "C66": 82.5}}, "structure": {"cell": {"a": 3.69, "c": 12.695}, "sites": [["La", "2g", 0, 0.5, 0.3844], ["Zn", "1a", 0, 0, 0], ["Ti", "2g", 0, 0.5, 0.7942], ["O", "2e", 0, 0, 0.2454], ["O", "2f", 0.5, 0.5, 0.2502], ["O", "2g", 0, 0.5, 0.5741], ["O", "2g", 0, 0.5, 0.9353]], "relaxed_in": "r²SCAN", "starting_structure": "a calculated one from the Materials Project"}, "ground_state": {"method": "r²SCAN", "program": "dft", "energy_above_hull_meV_per_atom": 90, "magnetic_order": "none"}, "notes_on_the_results": {"notes": ["The longitudinal e is largest in size along (x, y, z) = (0.82, 0.00, 0.58), at +0.20 C/m². Of that, −0.12 comes from the electrons with the atoms held, and +0.32 from the atoms' shifts, to which the vibration at 296 cm⁻¹ (78% O and 20% Ti, by kinetic energy) gives +0.21.", "A plate's most nearly longitudinal thickness vibration has a coupling k² of up to 0.1%, with the plate's normal along (x, y, z) = (0.73, 0.00, 0.68). Along it, the static permittivity with the cell held is 22.4, and the stiffness against stretching is 232 GPa. A shear thickness vibration's k² is up to 0.3%, with the normal along a. Its motion is along (x, y, z) = (0.00, 0.00, 1.00), with an e of 0.20 C/m² in size and a stiffness at zero field of 57.4 GPa. The static permittivity along that normal is 28.1.", "In a film that its substrate holds in the plane, the transverse coefficient e₃₁,f, which is the charge on its faces for a stretch in the plane, is up to 0.23 C/m² in size, with the film's normal along (x, y, z) = (0.27, 0.82, 0.51). With that normal, e₃₁,f is +0.23 C/m² for a stretch along (x, y, z) = (0.53, −0.56, 0.64), against +0.07 for one across that. Of the +0.23, −0.10 comes from the electrons with the atoms held, and +0.33 from the atoms' shifts, to which the vibration at 296 cm⁻¹ (78% O and 20% Ti, by kinetic energy) gives +0.28. The harvesting figure e₃₁,f²/ε is up to 0.24 GPa, with the normal along (x, y, z) = (0.22, 0.80, 0.56), where the film's relative permittivity is 24.3.", "In size, the largest longitudinal d is 1.6 pC/N, along (x, y, z) = (0.82, 0.00, 0.58). The largest voltage coefficient g of a plate with electrodes on its faces, which is d over the free crystal's permittivity, both along its normal, is 7.8 mV m/N, along (x, y, z) = (0.76, 0.00, 0.65). The largest shear coefficient of any cut is 3.5 pC/N in size, with the field along a, and the shear in a plane that contains the field. The crystal isn't polar, so an equal pressure on all sides gives no polarisation."]}, "run_times": {"this_property": ["r²SCAN DFPT Γ-point phonons, permittivity and Born charges with their ground state (13 atoms, 100 k-points, further k-points of its own for the field's response): 66 s on 16 vCPUs (Intel Xeon).", "r²SCAN single point with Berry-phase polarisation, 5 runs (13 atoms, 98 k-points): 21 to 31 s each on 4 vCPUs (Intel Xeon), summing to 1.9 min.", "Together these used 25 vCPU-minutes."]}}